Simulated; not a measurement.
{"layers_of": "CH", "formula": "CH", "series": "Only the coverage changes.", "face": "PtSi(011)", "about": "Part of a network of reactions for the thermal atomic layer deposition of PtSi on itself. The slab was cut from the crystal at rev-vdW-DF2's lattice (a = 5.657, b = 3.626, c = 5.967 Å), and is 8.2 Å thick, with its lowest 50% of atoms held and Si outermost. In rev-vdW-DF2 it had the lowest surface energy of 37 endings of 9 low-index faces that aren't polar, each in its smallest cell, at chemical potentials midway between those of the film's equilibria with its two neighbouring solids. In rev-vdW-DF2's tests of this slab with Cl, CO and an adatom, a finer k-mesh than the energies' moved an energy of adsorption by up to 0.02 eV (1.4%), and more held layers by 0.11 eV (9.7%), where the percentages are of those energies' mean size.", "method": "Plane-wave PAW DFT in our DFT code. rev-vdW-DF2 made the structures and vibrations, from starts that learned potentials proposed, and r²SCAN+rVV10, optB88-vdW and RPBE are single points on those structures. optB88-vdW is close kin to rev-vdW-DF2, so their agreement shows little. RPBE has no dispersion, so it binds large fragments too weakly, to the slab and to each other. A star marks what is adsorbed. Energies are electronic, with no zero-point energy unless they say so. PET-MAD ran with D3 dispersion. The slab is Pt48Si48, with its lowest 48 atoms held, in a cell of 1.58 nm² by 25 Å, with a dipole correction. Its k-mesh is 2×2 shifted for structures and 2×2 shifted for energies, which are extrapolated from a Gaussian smearing of 0.2 eV. Each energy had a search for lower electronic states. rev-vdW-DF2's also tested for a magnet, and the other methods have spin only where it found one. Each layer is the lowest that was found with every copy whole and touching the slab, and with no atom of the slab over about 1.8 Å from its site. It has to repeat with the cell, so an order that doesn't fit is missed. Copies may not come within bonding distance, of about 1.25 single bonds, except by metal, Si or B atoms, or as bare P. Nothing here tests a layer against breaking up, or against a compound of the film.", "known_errors": ["Against 9 binding energies of H, O and small molecules on Ru, Rh and Ir, derived from measurements, the mean absolute error was 0.33 eV (29% of the mean size) in rev-vdW-DF2, 0.49 (43%) in r²SCAN+rVV10, 0.33 (29%) in optB88-vdW and 0.29 (25%) in RPBE. In rev-vdW-DF2, all of them were too strong. RPBE's error is mostly that of NH₃ and two alkanes, which it binds too weakly or not at all. In rev-vdW-DF2, 7 differences between them of over 0.2 eV (0.61 on average) were 25% off, and 100% had the right sign. So rev-vdW-DF2 missed our pass mark (0.2 eV and 25%, with differences under 50% off and 85% right in sign). Trends between faces are barely tested. No measured case had a halogen, a precursor or a large ligand, or was on Mo or a compound.", "Against the 7 densest layers seen in vacuum on Ru and Rh, the mean absolute error was 0.10 of a layer (17% of the mean size) in rev-vdW-DF2, 0.14 (23%) in r²SCAN+rVV10, 0.10 (17%) in optB88-vdW and 0.08 (14%) in RPBE. Ours end where one more molecule binds by under 30 kT, partly at assumed temperatures, and Cl's and Br's were 56% and 31% too dense in rev-vdW-DF2, though slow sticking may limit the measured ones. Against 2 measured falls of binding with coverage on Ru, the mean absolute error was 0.18 eV (41% of the mean size) in rev-vdW-DF2, 0.15 (34%) in r²SCAN+rVV10, 0.18 (40%) in optB88-vdW and 0.07 (16%) in RPBE. So rev-vdW-DF2 met our pass mark (20% in the layers, and 0.2 eV and 50% in the falls). No measured case was of a large ligand, or on Mo or a compound.", "For 42 random fragments and faces, a search twice as long from another seed differed by 0.010 eV a copy on average over 216 counts (4% of their mean change with coverage), and 0.24 at worst, where no atom of the slab had moved by over 0.8 Å. Where one had, it was 0.037 eV a copy on average over 69 counts (11% of their mean change with coverage), and 0.23 at worst.", "In 54 random cases with no spin in the narrower cells, VASP's r²SCAN+rVV10 gave the changes in a copy's mean energy with coverage within 0.011 eV of this program's on average (2.4% of their mean size), and 0.05 eV at worst."], "search": "At each count the learned potential PET-MAD began 80 to 112 relaxations, of ordered and random arrangements and of changes to the lowest. Another learned potential also ranked the lowest, with short anneals. DFT relaxed up to 4 of each count, and a lower one may exist.", "reaction": "CH4(g) → CH* + 1.5 H2(g)", "how_to_read": "A further copy's energy is the mean for those added since the row before. Structures have z from the clean slab's highest atom. Distances between copies leave out H. Only the last listed copy vibrates, with everything else still, and it needn't be a typical one.", "clean_face_in_rev-vdW-DF2": {"sides_Å": [[13.3, 0.0], [-5.96, 11.88]], "repeats_of_its_smallest_cell": 4, "work_function_eV": 5.07, "highest_atoms_Å": "Si 3.23 7.17 -1.88; Si -1.58 10.14 -1.88; Si 8.04 4.20 -1.88; Si -0.44 1.22 -1.88; Si 4.39 10.55 -1.88; Si 5.53 1.64 -1.88; Si 9.20 7.59 -1.88; Si 0.72 4.61 -1.88; Pt 5.21 8.37 -1.12; Pt 0.40 11.34 -1.12; Pt 10.02 5.40 -1.12; Pt 1.54 2.43 -1.12; Pt 10.53 0.98 -1.12; Pt 5.72 3.95 -1.12; Pt -3.91 9.89 -1.12; Pt 0.90 6.92 -1.12; Pt 7.83 1.90 -0.97; Pt 3.02 4.87 -0.96; Pt 6.69 10.82 -0.96; Pt -1.80 7.84 -0.97; Pt 2.43 9.34 -0.97; Pt 3.58 0.42 -0.97; Pt 7.24 6.37 -0.97; Pt -1.24 3.40 -0.97; Si 0.15 9.08 0.00; Si 1.30 0.17 0.00; Si 4.96 6.11 0.00; Si 9.77 3.14 0.00; Si 2.66 11.63 0.00; Si 3.81 2.72 0.00; Si 7.48 8.66 0.00; Si -1.00 5.69 -0.01"}, "layers": [{"copies": 1, "per_nm²": 0.6, "each_further_copy_eV": {"rev-vdW-DF2": 2.04, "r²SCAN+rVV10": 2.08, "optB88-vdW": 2.0, "RPBE": 2.36, "range": "0.36 eV, 17% of their mean size (0.08 eV without RPBE)", "signs": "agree"}, "in_rev-vdW-DF2": {"copies_by_their_bonds": {"C to 1 Pt and 2 Si": 1}, "bonds_to_the_slab_Å": {"C–Pt": "2.31", "C–Si": "1.85 to 1.88"}, "mean_bader_charge_e": -1.39, "work_function_eV": 4.95, "largest_move_of_a_slab_atom_Å": 0.8, "the_last_copy's_wavenumbers_cm-1": "262 547 618 790 900 3041", "structure_Å": "C 10.04 0.63 0.88; H 10.79 0.13 1.51"}}, {"copies": 4, "per_nm²": 2.5, "mean_of_all_copies_eV": {"rev-vdW-DF2": 1.88, "r²SCAN+rVV10": 1.95, "optB88-vdW": 1.89, "RPBE": 2.23}, "in_rev-vdW-DF2": {"copies_by_their_bonds": {"C to 1 Pt and 2 Si": 2, "C to 2 Pt and 1 Si": 2}, "bonds_to_the_slab_Å": {"C–Pt": "2.14 to 2.34", "C–Si": "1.82 to 1.85"}, "to_the_nearest_other_copy_Å": "3.38 to 3.40", "mean_bader_charge_e": -1.22, "work_function_eV": 4.6, "largest_move_of_a_slab_atom_Å": 0.88, "the_last_copy_is_bonded": "C to 2 Pt and 1 Si", "the_last_copy's_wavenumbers_cm-1": "341 468 661 705 983 3033", "structure_Å": "C 9.90 0.67 0.91; H 10.65 0.24 1.58; C -4.55 9.58 0.96; H -3.82 9.17 1.66; C 1.87 1.04 0.47; H 2.12 1.48 1.44; C 10.38 3.99 0.48; H 10.66 4.43 1.45"}}, {"copies": 8, "per_nm²": 5.1, "mean_of_all_copies_eV": {"rev-vdW-DF2": 1.88, "r²SCAN+rVV10": 1.93, "optB88-vdW": 1.85, "RPBE": 2.2}, "in_rev-vdW-DF2": {"copies_by_their_bonds": {"C to 1 Pt and 2 Si": 6, "C to 2 Pt and 1 Si": 2}, "bonds_to_the_slab_Å": {"C–Pt": "2.17 to 2.45", "C–Si": "1.85 to 1.90"}, "to_the_nearest_other_copy_Å": "3.38 to 3.43", "mean_bader_charge_e": -1.34, "work_function_eV": 4.33, "largest_move_of_a_slab_atom_Å": 1.08, "the_last_copy_is_bonded": "C to 1 Pt and 2 Si", "the_last_copy's_wavenumbers_cm-1": "240 524 638 702 976 3004", "structure_Å": "C 2.32 10.53 0.97; H 2.88 10.09 1.80; C -0.14 8.25 0.54; H -0.31 7.85 1.55; C -1.63 3.97 1.20; H -1.03 3.56 2.02; C 3.18 1.07 1.17; H 3.79 0.67 1.99; C 8.80 2.12 1.04; H 8.18 2.45 1.89; C 7.67 11.03 1.04; H 7.04 11.35 1.88; C 4.64 5.34 0.52; H 4.50 4.89 1.52; C 7.15 7.56 0.99; H 7.69 7.10 1.82"}}, {"copies": 12, "per_nm²": 7.6, "mean_of_all_copies_eV": {"rev-vdW-DF2": 1.8, "r²SCAN+rVV10": 1.88, "optB88-vdW": 1.77, "RPBE": 2.18}, "in_rev-vdW-DF2": {"copies_by_their_bonds": {"C to 1 Pt and 2 Si": 6, "C to 2 Pt and 1 Si": 4, "C to 2 Pt and 2 Si": 1, "C to 2 Si": 1}, "bonds_to_the_slab_Å": {"C–Pt": "2.07 to 2.41", "C–Si": "1.81 to 2.10"}, "to_the_nearest_other_copy_Å": "2.81 to 3.41", "mean_bader_charge_e": -1.32, "work_function_eV": 4.24, "largest_move_of_a_slab_atom_Å": 1.43, "the_last_copy_is_bonded": "C to 1 Pt and 2 Si", "the_last_copy's_wavenumbers_cm-1": "341 543 703 782 978 3018", "structure_Å": "C 6.70 6.71 1.41; H 7.42 6.38 2.15; C 2.42 3.51 0.57; H 1.78 3.75 1.42; C 4.01 6.47 -0.07; H 3.38 6.98 0.68; C 10.29 3.74 0.51; H 10.44 4.24 1.47; C 1.68 0.80 0.48; H 1.79 1.25 1.47; C 9.89 0.38 0.89; H 10.76 0.09 1.48; C 0.61 6.55 0.89; H 1.40 5.93 1.30; C 2.11 9.41 1.39; H 2.94 8.87 1.86; C 7.65 9.75 1.48; H 7.59 9.82 2.57; C -1.10 8.97 0.80; H -1.70 8.79 1.70; C 6.98 0.26 0.23; H 6.21 0.52 0.97; C 5.46 3.77 0.92; H 6.37 3.33 1.36"}}, {"copies": 13, "per_nm²": 8.2, "mean_of_all_copies_eV": {"rev-vdW-DF2": 1.87, "r²SCAN+rVV10": 1.95, "optB88-vdW": 1.83, "RPBE": 2.25}, "in_rev-vdW-DF2": {"copies_by_their_bonds": {"C to 1 Pt and 2 Si": 6, "C to 2 Pt and 1 Si": 5, "C to 2 Pt and 2 Si": 1, "C to 2 Si": 1}, "bonds_to_the_slab_Å": {"C–Pt": "2.06 to 2.42", "C–Si": "1.81 to 2.12"}, "to_the_nearest_other_copy_Å": "2.70 to 3.17", "mean_bader_charge_e": -1.29, "work_function_eV": 4.21, "largest_move_of_a_slab_atom_Å": 1.41, "the_last_copy_is_bonded": "C to 2 Pt and 1 Si", "the_last_copy's_wavenumbers_cm-1": "438 544 625 776 830 3035", "structure_Å": "C 6.69 6.73 1.39; H 7.43 6.39 2.14; C 2.44 3.50 0.53; H 1.78 3.72 1.38; C 4.02 6.48 -0.08; H 3.39 6.99 0.67; C 10.32 3.72 0.52; H 10.50 4.15 1.51; C 1.69 0.80 0.46; H 1.79 1.27 1.45; C 9.90 0.38 0.88; H 10.78 0.10 1.47; C 0.75 6.57 0.97; H 1.67 6.06 1.28; C 2.13 9.43 1.40; H 2.96 8.88 1.86; C 7.66 9.75 1.47; H 7.61 9.80 2.57; C -1.08 8.99 0.84; H -1.66 8.87 1.76; C 6.99 0.27 0.24; H 6.23 0.53 0.98; C 5.47 3.77 0.92; H 6.38 3.34 1.36; C -2.34 6.33 0.62; H -2.92 6.58 1.51"}}, {"copies": 14, "per_nm²": 8.9, "mean_of_all_copies_eV": {"rev-vdW-DF2": 1.95, "r²SCAN+rVV10": 2.04, "optB88-vdW": 1.91, "RPBE": 2.33}, "in_rev-vdW-DF2": {"copies_by_their_bonds": {"C to 1 Pt and 2 Si": 6, "C to 2 Pt and 1 Si": 5, "C to 2 Si": 1, "C to 1 Pt and 1 Si": 1, "C to 2 Pt and 2 Si": 1}, "bonds_to_the_slab_Å": {"C–Pt": "2.06 to 2.41", "C–Si": "1.77 to 2.12"}, "to_the_nearest_other_copy_Å": "2.69 to 3.15", "mean_bader_charge_e": -1.28, "work_function_eV": 4.17, "moment_of_the_cell_μB": 0.68, "largest_move_of_a_slab_atom_Å": 1.34, "the_last_copy_is_bonded": "C to 1 Pt and 2 Si", "the_last_copy's_wavenumbers_cm-1": "339 570 703 787 978 3055", "structure_Å": "C 2.12 9.44 1.39; H 2.96 8.89 1.86; C 2.49 3.55 0.57; H 1.75 3.77 1.35; C 6.72 6.80 1.38; H 7.45 6.47 2.13; C 5.51 3.89 1.03; H 6.44 3.51 1.47; C 7.71 9.77 1.49; H 7.78 9.77 2.58; C 9.91 0.39 0.87; H 10.78 0.13 1.47; C -1.09 9.01 0.81; H -1.68 8.90 1.73; C 1.61 0.84 0.45; H 1.73 1.23 1.47; C 7.00 0.26 0.20; H 6.21 0.55 0.91; C -2.36 6.33 0.61; H -2.94 6.58 1.50; C 10.31 3.72 0.51; H 10.49 4.15 1.49; C 4.20 1.05 1.31; H 4.45 0.34 2.10; C 4.02 6.52 -0.07; H 3.38 7.02 0.67; C 0.74 6.58 0.96; H 1.66 6.07 1.28"}}, {"copies": 16, "per_nm²": 10.1, "mean_of_all_copies_eV": {"rev-vdW-DF2": 1.96, "r²SCAN+rVV10": 2.03, "optB88-vdW": 1.93, "RPBE": 2.37}, "in_rev-vdW-DF2": {"copies_by_their_bonds": {"C to 1 Pt and 2 Si": 11, "C to 2 Pt and 1 Si": 4, "C to 2 Pt and 2 Si": 1}, "bonds_to_the_slab_Å": {"C–Pt": "2.05 to 2.42", "C–Si": "1.81 to 2.04"}, "to_the_nearest_other_copy_Å": "2.60 to 3.22", "mean_bader_charge_e": -1.36, "work_function_eV": 4.0, "largest_move_of_a_slab_atom_Å": 1.46, "the_last_copy_is_bonded": "C to 2 Pt and 1 Si", "the_last_copy's_wavenumbers_cm-1": "420 485 634 818 987 2955", "structure_Å": "C 1.27 7.41 0.42; H 1.93 6.84 1.09; C 10.54 1.35 0.52; H 11.48 1.19 1.05; C 8.00 1.69 1.39; H 7.02 1.81 1.83; C 4.45 1.26 0.78; H 4.60 0.72 1.71; C 7.79 7.29 0.54; H 7.98 6.71 1.46; C -3.48 10.25 0.39; H -2.83 9.63 1.01; C -0.75 4.28 0.67; H -0.66 3.60 1.53; C 5.34 4.24 1.04; H 6.25 4.04 1.63; C 9.58 4.59 0.90; H 8.69 5.08 1.30; C 1.60 0.81 0.50; H 1.98 1.25 1.43; C -1.85 7.24 1.29; H -2.69 7.76 1.77; C 2.28 3.66 0.56; H 1.84 3.80 1.56; C 4.85 7.53 0.84; H 3.93 7.89 1.28; C 6.68 10.20 1.32; H 5.88 10.76 1.80; C 3.22 10.36 0.66; H 3.46 9.81 1.57; C 0.31 9.89 0.29; H 0.60 10.50 1.16"}}, {"copies": 17, "per_nm²": 10.8, "mean_of_all_copies_eV": {"rev-vdW-DF2": 2.02, "r²SCAN+rVV10": 2.09, "optB88-vdW": 1.99, "RPBE": 2.43}, "in_rev-vdW-DF2": {"copies_by_their_bonds": {"C to 1 Pt and 2 Si": 10, "C to 2 Pt and 1 Si": 5, "C to 2 Si": 1, "C to 2 Pt and 2 Si": 1}, "bonds_to_the_slab_Å": {"C–Pt": "2.09 to 2.42", "C–Si": "1.77 to 2.01"}, "to_the_nearest_other_copy_Å": "2.58 to 3.19", "mean_bader_charge_e": -1.35, "work_function_eV": 4.17, "largest_move_of_a_slab_atom_Å": 1.47, "the_last_copy_is_bonded": "C to 1 Pt and 2 Si", "the_last_copy's_wavenumbers_cm-1": "288 526 703 734 982 3010", "structure_Å": "C 0.49 0.97 0.55; H 0.25 1.63 1.38; C 3.10 10.27 0.81; H 3.43 9.74 1.70; C 4.70 7.30 0.93; H 3.85 7.82 1.38; C 10.81 1.71 0.14; H 11.33 1.18 0.95; C 7.75 7.13 0.58; H 8.03 6.57 1.48; C -3.59 10.38 0.29; H -2.96 9.76 0.94; C 8.85 1.41 2.12; H 9.46 1.35 3.02; C -1.96 7.06 1.17; H -2.78 7.60 1.65; C -0.72 4.19 0.55; H -0.49 3.53 1.40; C 3.92 1.26 0.67; H 4.05 0.78 1.64; C 1.22 7.24 0.39; H 1.84 6.63 1.04; C 0.25 9.63 0.30; H 0.50 10.13 1.25; C 9.50 4.39 0.78; H 8.65 4.92 1.21; C 6.72 0.43 0.34; H 6.09 0.57 1.24; C 3.05 4.39 1.33; H 2.17 4.80 1.85; C 5.97 4.57 0.25; H 6.54 3.99 0.99; C -0.72 -1.88 1.29; H -1.55 -1.32 1.75"}}], "denser_layers": "With 18 copies PET-MAD's relaxations left no such layer: two copies came within bonding distance (32 starts). DFT didn't try that count. So the last row is where the search ended, and a real layer may saturate before or after it.", "unevenness": "In rev-vdW-DF2 these counts lie above patches of a thinner and a denser layer: 4 (0.32 eV a cell), 8 (0.58 eV a cell), 14 (0.77 eV a cell). Either the copies gather into islands, or the denser layer rebuilds the face, or the cell or the search missed a lower arrangement.", "doubts": ["Some of these results are doubtful; see the notes after them."], "notes_on_the_results": {"doubts": ["With 4, 8, 12, 13, 14, 16, 17 in the cell, atoms of the slab move by up to 1.5 Å, which the listed structures don't show. So those energies include a lifting of atoms or a rebuilding of the face, which wasn't searched for itself. They can lie several eV a cell above the lowest, so no further copy's energy is listed between such a row and the next.", "With 17 in the cell, the slab's top atoms have slid sideways together, by up to 0.5 Å. Whether a thicker slab would do so wasn't tested."]}, "run_times": ["a search for a fragment's layers with the learned potential PET-MAD (136 atoms): 4,043 s on 16 vCPUs (AMD EPYC).", "anneals by molecular dynamics, and relaxations with a learned potential, and not DFT, 8 runs (98 to 130 atoms): 109 to 148 s each on one shared H100.", "relaxations with a learned potential, and not DFT, 8 runs (98 to 130 atoms): 1 to 2 s each on one shared H100.", "rev-vdW-DF2 relaxation of a slab in our DFT code, 29 runs (96 to 130 atoms): 43 to 486 s each on 16 vCPUs (AMD EPYC, Intel Xeon).", "rev-vdW-DF2 single point on a slab in our DFT code, with a search for lower electronic states, 10 runs (96 to 130 atoms): 25 to 826 s each on 16 vCPUs (AMD EPYC).", "r²SCAN+rVV10 single point on a slab in our DFT code, with a search for lower electronic states, 9 runs (96 to 130 atoms): 137 to 451 s each on 16 vCPUs (AMD EPYC, Intel Xeon).", "optB88-vdW single point on a slab in our DFT code, with a search for lower electronic states, 9 runs (96 to 130 atoms): 42 to 404 s each on 16 vCPUs (AMD EPYC).", "RPBE single point on a slab in our DFT code, with a search for lower electronic states, 9 runs (96 to 130 atoms): 25 to 293 s each on 16 vCPUs (AMD EPYC).", "rev-vdW-DF2 force constants of an adsorbate by finite differences in our DFT code, 8 runs (98 to 130 atoms): 346 to 488 s each on 16 vCPUs (AMD EPYC)."]}